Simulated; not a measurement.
{"formula": "HgGaCl3", "space_group": "P2_1", "property": "refractive index and optical absorption", "method": {"name": "r²SCAN+rVV10 by independent particles, moved to HSE06's gap, without excitons, local fields, phonons or spin–orbit coupling", "program": "dft", "known_error": "In our tests on 54 crystals with direct gaps over 1.2 eV, it missed the refractive index measured below the gap by 3% on average, while Abbe numbers were about a quarter too high, and absorption near the edge was often only half the measured."}, "notes": ["Local fields would lower the index and the absorption most for light polarised perpendicular to its chains. If p, d or f levels of Hg form a band edge, spin–orbit coupling mixes them, which can shrink the spread between polarisations.", "The onsets share the error of HSE06's gap. In our tests on 31 oxides and halides of Zn, Cd, Ga, In, Ge, Sn or Sb, HSE06's gap was nearly always narrower than the measured one, by 0.55 eV on average.", "Coordinates of k are in the reciprocal axes of the conventional cell.", "The remaining notes are on the crystal's structure and ground state.", "The gap of a halide in r²SCAN+rVV10 is typically 25 to 35% too narrow, by our tests."], "caution": "The crystal's structure or ground state is in some doubt; see the notes after the results.", "structure": {"cell": {"a": 6.122, "b": 5.887, "c": 7.046, "beta": 95.16}, "sites": [["Hg", "2a", 0.2472, 0, 0.2765], ["Ga", "2a", 0.1359, 0.3709, 0.7842], ["Cl", "2a", 0.1565, 0.0057, 0.7303], ["Cl", "2a", 0.3299, 0.4502, 0.051], ["Cl", "2a", 0.3537, 0.5142, 0.5655]], "relaxed_in": "r²SCAN+rVV10", "starting_structure": "a calculated one from the Alexandria database"}, "values": {"refractive_index_at_long_wavelengths": 2.05, "electronic_permittivity": 4.2, "refractive_index_at_589_nm": 2.13, "refractive_index_at_589_nm_by_polarisation": {"at 10° from c": 2.0, "along b": 2.02, "nearly perpendicular to the bc plane": 2.34}, "birefringence_at_long_wavelengths": 0.267, "birefringence_at_589_nm": 0.34, "abbe_number": 18, "onset_of_direct_absorption_at_1_per_μm_eV": 3.73, "onset_above_band_gap_eV": 0.02, "onset_of_direct_absorption_at_10_per_μm_eV": 4.09, "direct_absorption_at_589_nm_per_μm": 0, "efficiency_of_an_ideal_solar_cell_0.5_μm_thick_by_direct_absorption_percent": 0.4}, "ground_state": {"method": "r²SCAN+rVV10", "program": "dft", "energy_above_hull_meV_per_atom": 7, "magnetic_order": "none"}, "notes_on_the_results": {"notes": ["Every transition is moved up by 0.61 eV, which makes the least direct gap 3.73 eV, as in HSE06. That is also its band gap, to within 0.02 eV.", "The transition across r²SCAN+rVV10's least direct gap, at the zone-boundary point k = (0.5, 0, 0), is allowed: its Kane energy 2|p|²/m is 2.97 eV, as a mean over polarisations.", "Some polarisation reaches 1 per μm at 3.73 eV, and at 4.36 eV all of them do, a spread of 0.63 eV. The first polarisation lies perpendicular to the bc plane and the last along c, 88° apart.", "Up to 11 eV, the mean ε₂, smoothed by 0.1 eV, has peaks of 4.8 at 4.6 eV, 4.6 at 6.2 eV, 5.7 at 7.0 eV and 3.8 at 9.4 eV.", "The remaining notes are on the crystal's structure and ground state.", "The crystal's relaxation moved far from the starting structure."]}, "run_times": {"this_property": ["HSE06 single point with band energies (10 atoms, 24 k-points, bands at 6 k-points): 23 s on 16 vCPUs (Intel Xeon).", "r²SCAN+rVV10 single point with independent-particle optics (10 atoms, 64 k-points, 101 bands, k·p interpolation between the k-points): 70 s on 4 vCPUs (Intel Xeon).", "r²SCAN+rVV10 single point with independent-particle optics (10 atoms, 64 k-points, 1 k-point for the optics, 21 empty bands): 50 s on 4 vCPUs (Intel Xeon).", "Together these used 14 vCPU-minutes."]}}